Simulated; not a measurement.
{"formula": "Sc2NiPtSb2", "space_group": "Pm", "property": "orbital make-up of the electronic states", "method": {"name": "r²SCAN, with Löwdin's projections of the states", "program": "our DFT code", "known_error": "In our tests on 61 crystals, our DFT code and VASP agreed within 0.05 eV on a centre and 1 point on a share nine times in ten, but another choice of orbitals often changes a share by 10 to 60% of itself, and typically moves a centre by 0.1 eV, or by 0.3 for an early metal's d and 0.7 for a metal's p."}, "notes": ["Our DFT code projects the states on free atoms' orbitals, made orthogonal by Löwdin's method, and our own script averages over energy, so counts and shares are approximate.", "A shell's centre is the mean energy of the middle 80% of its filled states, over all its element's atoms, and its marks are the means around their 10% and 90% points. Its count includes its share of the bonds, so a formally empty shell has one too.", "Energies are from the valence-band top, and states are counted down to −12 eV, or −17 for Sc 3d, Sb 5s and Sb 5p. A shell may have gaps between its marks, so its centre is a mean and needn't be a level. Weight in a distant band can pull a mark far out, and the centre too.", "The shares of the highest filled and the lowest empty state are means over any states that are degenerate with them. Those within 0.3 eV can differ, since a flatter band nearby can outweigh that state.", "The rest of the states lies in shells that aren't named, such as most elements' outer s, or in no orbital, as between the atoms. Most metals' empty p shells aren't projected on, so their neighbours' counts and shares take in part of that weight.", "The d shell of Sc is wide enough to take in part of the neighbours' states, so its weight in the filled states can be too high.", "These states are calculated without spin–orbit coupling, which would split Pt 5d and Sb 5p, and could mix or swap the make-up of the band edges.", "The remaining notes are on the crystal's structure and ground state.", "The ground state's band edges weren't searched for again with spin–orbit coupling, so its gap with that may be too wide. The ground state's two gaps alone don't show whether spin–orbit coupling has inverted the bands.", "With spin–orbit coupling a gap in r²SCAN is usually too narrow, unless the bands are inverted, so it needn't be nearer the real one than the gap without."], "caution": "The crystal's structure or ground state is in some doubt; see the notes after the results.", "structure": {"cell": {"a": 7.633, "b": 4.397, "c": 14.588, "beta": 99.86}, "sites": [["Sc", "1a", 0, 0, 0], ["Sc", "1a", 0.2443, 0, 0.7513], ["Sc", "1a", 0.4929, 0, 0.5023], ["Sc", "1a", 0.7465, 0, 0.2438], ["Sc", "1b", 0.0025, 0.5, 0.5029], ["Sc", "1b", 0.2449, 0.5, 0.2439], ["Sc", "1b", 0.4996, 0.5, 0.0026], ["Sc", "1b", 0.7553, 0.5, 0.7542], ["Ni", "1a", 0.1847, 0, 0.5648], ["Ni", "1a", 0.6867, 0, 0.0607], ["Ni", "1a", 0.9383, 0, 0.8153], ["Ni", "1b", 0.185, 0.5, 0.0603], ["Pt", "1a", 0.4335, 0, 0.3103], ["Pt", "1b", 0.4366, 0.5, 0.8144], ["Pt", "1b", 0.6861, 0.5, 0.565], ["Pt", "1b", 0.9352, 0.5, 0.3108], ["Sb", "1a", 0.1237, 0, 0.3805], ["Sb", "1a", 0.3706, 0, 0.1178], ["Sb", "1a", 0.6349, 0, 0.8791], ["Sb", "1a", 0.8836, 0, 0.6309], ["Sb", "1b", 0.1168, 0.5, 0.878], ["Sb", "1b", 0.3633, 0.5, 0.6241], ["Sb", "1b", 0.6228, 0.5, 0.375], ["Sb", "1b", 0.8721, 0.5, 0.1182]], "relaxed_in": "r²SCAN", "starting_structure": "a calculated one from the Open Quantum Materials Database"}, "values": {"filled_shells": {"Sc 3d": {"electrons_per_atom": 1.9, "centre_eV": -2.57, "lower_mark_eV": -6.5, "upper_mark_eV": -0.8}, "Ni 3d": {"electrons_per_atom": 8.9, "centre_eV": -2.29, "lower_mark_eV": -3.4, "upper_mark_eV": -1.4}, "Pt 5d": {"electrons_per_atom": 9.0, "centre_eV": -4.2, "lower_mark_eV": -5.5, "upper_mark_eV": -2.5}, "Sb 5s": {"electrons_per_atom": 1.6, "centre_eV": -10.4, "lower_mark_eV": -11.2, "upper_mark_eV": -6.5}, "Sb 5p": {"electrons_per_atom": 3.8, "centre_eV": -3.74, "lower_mark_eV": -5.9, "upper_mark_eV": -1.3}}, "shares_within_0.3_eV_of_the_valence_band_top_percent": {"Sc 3d": 66, "Sb 5p": 18, "Ni 3d": 4, "Pt 5d": 3, "the rest": 9}, "shares_within_0.3_eV_of_the_conduction_band_bottom_percent": {"Sc 3d": 49, "Ni 3d": 22, "Sb 5p": 16, "Pt 5d": 7, "the rest": 7}, "shares_of_the_highest_filled_state_percent": {"Sc 3d": 78, "Sb 5p": 10, "Pt 5d": 1, "Ni 3d": 1, "the rest": 11}, "shares_of_the_lowest_empty_state_percent": {"Sc 3d": 45, "Ni 3d": 26, "Sb 5p": 16, "Pt 5d": 8, "the rest": 6}}, "ground_state": {"method": "r²SCAN", "program": "our DFT code", "energy_above_hull_meV_per_atom": 14, "magnetic_order": "none"}, "notes_on_the_results": {"notes": ["The remaining notes are on the crystal's structure and ground state.", "Without spin–orbit coupling, a narrow gap in r²SCAN of a compound of Sb, Te, Hg or Tl can be too wide as well as too narrow."]}, "run_times": {"this_property": ["Our DFT code, r²SCAN single point with density of states (24 atoms, 84 k-points, 416-point k-mesh for the density of states): 3.6 min on 16 vCPUs (AMD EPYC)."]}}